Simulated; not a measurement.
{"formula": "Li4RaP2", "space_group": "R-3m", "property": "relaxed structure and formation energy", "method": {"name": "r²SCAN", "program": "dft", "known_error": "On compounds other than oxides and halides in our tests, it missed measured formation enthalpies by 0.06 eV per atom and volumes by 1.6% on average."}, "notes": ["A learned potential took the relaxation's first steps, and DFT finished it. No distortion of lower symmetry was looked for, except any that an order of spins or orbitals brings, so the crystal may be unstable against one.", "The values with spin–orbit coupling rest on a further run, with no atom moved. All the others leave it out.", "The hull is built from a list of measured and predicted phases of these elements, in the same method. Most of those were relaxed by a learned potential and then loosely by DFT, which in a few left the potential's cell as it was.", "A label such as Li1 counts that element's sites, in the structure's order.", "The formation energy is relative to bcc Li, bcc Ra and black P (measured enthalpies usually start from red P or else from white P, which lies higher).", "Our list of phases has no other structure of this formula, so none was compared.", "Nearly all the compounds of Ra from which the hull is built are copies of like elements' compounds, so a missing competing phase is likelier than usual.", "Radium has no stable isotope, so this crystal is radioactive."], "values": {"formation_energy_eV_per_atom": -0.887, "energy_above_hull_meV_per_atom": 0, "cohesive_energy_eV_per_atom": 2.97, "band_gap_eV": 1.03, "gap_is_direct": false, "least_direct_gap_eV": 1.51, "density_g_per_cm3": 3.75, "volume_Å3_per_atom": 19.98, "magnetic_order": "none", "formation_energy_with_spin_orbit_eV_per_atom": -0.889, "band_gap_with_spin_orbit_eV": 1.02, "least_direct_gap_with_spin_orbit_eV": 1.5, "dimensions_of_bonding": 3, "is_polar": false, "nearest_neighbours_Å": {"Li–P": 2.54, "Ra–P": 3.46}, "neighbours": {"Li1": "4 P (1 at 2.54 and 3 at 2.78 Å) and 3 Li at 2.69 Å [LiP₄ tetrahedron, angles 104 to 114°]", "Li2": "3 P at 2.55 Å [LiP₃ trigonal plane]", "Ra": "6 P at 3.46 Å [RaP₆ octahedron, angles 79 to 101°]", "P": "7 Li (1 at 2.54, 3 at 2.55 and 3 at 2.78 Å) and 3 Ra at 3.46 Å"}, "shortest_distances_of_other_pairs_Å": {"Li–Ra": 3.49}, "lowest_mixture_of_other_formulas": [{"formula": "Li3P", "space_group": "P6_3/mmc", "share_of_atoms": 0.571, "formation_energy_eV_per_atom": -0.799, "structure_is_from": "the Materials Project"}, {"formula": "LiRaP", "space_group": "P6_3/mmc", "share_of_atoms": 0.429, "formation_energy_eV_per_atom": -0.986, "structure_is_by_analogy": true}], "energy_above_that_mixture_meV_per_atom": -8}, "structure": {"cell": {"a": 4.391, "c": 25.132}, "sites": [["Li", "6c", 0, 0, 0.1389], ["Li", "6c", 0, 0, 0.4367], ["Ra", "3a", 0, 0, 0], ["P", "6c", 0, 0, 0.2399]], "relaxed_in": "r²SCAN", "before_relaxation": {"source": "a guess, made by putting other elements into another crystal's structure, with its cell estimated from like compounds, by learned potentials and a fit to DFT's volumes", "space_group": "R-3m", "cell": {"a": 4.395, "c": 25.369}, "sites": [["Li", "6c", 0, 0, 0.1387], ["Li", "6c", 0, 0, 0.4386], ["Ra", "3a", 0, 0, 0], ["P", "6c", 0, 0, 0.2381]]}}, "notes_on_the_results": {"notes": ["Through its 4 P, Li1 shares a face with 1 Ra, edges with 6 Li, and corners with 12 Li (Li–P–Li 84 to 150°) and 9 Ra. Through its 3 P, Li2 shares edges with 3 Li and 3 Ra, and corners with 12 Li (Li–P–Li 84 to 150°) and 3 Ra. Through its 6 P, Ra shares faces with 2 Li, edges with 6 Li and 6 Ra, and corners with 24 Li.", "The relaxed crystal is itself among the listed phases, one built by analogy with a form of Li₄SrP₂.", "No moments survive from a start with parallel spins.", "The band gap is indirect, from Γ to the zone-boundary point k = (0, 0.5, 1). The least direct gap lies at Γ. Here k is in the reciprocal axes of the conventional cell.", "At its size, the gap in r²SCAN is typically 20 to 40% too narrow, by our tests, and can be under half the real one."]}, "run_times": {"relaxation_and_ground_state": ["The learned potential PET-MAD, first guess at the structure, which DFT may not use (7 atoms): 11 s on 4 vCPUs (AMD EPYC).", "r²SCAN single point, 3 runs (7 atoms): from 4 s (49 k-points) to 15 s (81 k-points, spin-polarised) on 4 vCPUs (AMD EPYC), summing to 26 s.", "r²SCAN relaxation (7 atoms, 81 k-points, 6 steps): 17 s on 4 vCPUs (AMD EPYC).", "r²SCAN single point with band energies, 2 runs (7 atoms, 81 k-points): 6 s (bands at 20 k-points) and 7 s (bands at 51 k-points) on 4 vCPUs (AMD EPYC).", "r²SCAN+SOC single point with band energies (7 atoms, 49 k-points, bands at 8 k-points): 15 s on 4 vCPUs (AMD EPYC).", "Together these used 5.5 vCPU-minutes."]}}